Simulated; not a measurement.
{"formula": "Na2Ti3O7", "space_group": "P2_1/m", "property": "relaxed structure and ground state", "method": {"name": "SCAN", "program": "VASP 6.6.1", "in_general": "The crystal is relaxed with density functional theory in VASP, a plane-wave PAW code, using SCAN, a meta-GGA functional, with spin. DFT starts from a learned potential's guess (PET-MAD or PET-OMat) where that lies near the starting structure, and from the starting structure too where the guess goes far. A few collinear magnetic orders are tried wherever a moment survives, and the relaxation keeps the starting symmetry unless such an order lowers it. All this is at 0 K, for perfectly ordered crystals, without zero-point energy, spin–orbit coupling, a Hubbard U or long-range dispersion forces. VASP gives the energies, forces and stresses, and our own optimiser moves the atoms and the cell, with the stress corrected for the finite cutoff."}, "values": {"volume_Å3_per_atom": 11.96, "density_g_per_cm3": 3.49, "formation_energy_eV_per_atom": -3.064, "band_gap_eV": 3.59, "least_direct_gap_eV": 3.6, "magnetic_order": "none"}, "structure": {"cell": {"a": 8.513, "b": 3.778, "c": 9.113, "beta": 101.73}, "sites": [["Na", "2e", -0.0018, 0.25, 0.159], ["Na", "2e", 0.1819, 0.25, 0.5846], ["Ti", "2e", 0.5311, 0.25, 0.2803], ["Ti", "2e", 0.6477, 0.25, 0.9852], ["Ti", "2e", 0.7505, 0.25, 0.6766], ["O", "2e", 0.3027, 0.25, 0.3169], ["O", "2e", 0.415, 0.25, 0.0438], ["O", "2e", 0.5153, 0.25, 0.7533], ["O", "2e", 0.6501, 0.25, 0.4628], ["O", "2e", 0.7195, 0.25, 0.1878], ["O", "2e", 0.8265, 0.25, 0.9088], ["O", "2e", 0.9459, 0.25, 0.6533]], "relaxed_in": "SCAN", "starting_structure": "a measured one from the Crystallography Open Database", "before_relaxation": {"space_group": "P2_1/m", "cell": {"a": 8.571, "b": 3.804, "c": 9.135, "beta": 101.57}, "sites": [["Na", "2e", 0.008, 0.25, 0.154], ["Na", "2e", 0.182, 0.25, 0.595], ["Ti", "2e", 0.5278, 0.25, 0.2806], ["Ti", "2e", 0.642, 0.25, 0.9811], ["Ti", "2e", 0.7467, 0.25, 0.673], ["O", "2e", 0.291, 0.25, 0.313], ["O", "2e", 0.405, 0.25, 0.031], ["O", "2e", 0.497, 0.25, 0.745], ["O", "2e", 0.64, 0.25, 0.473], ["O", "2e", 0.721, 0.25, 0.195], ["O", "2e", 0.814, 0.25, 0.885], ["O", "2e", 0.938, 0.25, 0.645]]}}, "measured": ["Measured at an unlisted temperature: a = 8.571 Å, b = 3.804 Å, c = 9.135 Å and β = 101.57° (Andersson and Wadsley, Acta Crystallographica 14, 1245, 1961; COD 2310331). The relaxed volume is 1.6% smaller. In the measured cell, the relaxed fractional coordinates put every atom within 0.23 Å of its measured place. One Ti atom's 5 nearest O in the measured crystal lie at a mean of 1.87 Å, and in the relaxed one the same atoms lie at a mean of 1.93 Å. Either the calculation or the measurement may be at fault, since published coordinates are often much less sure than the cell."], "notes_on_the_results": {"notes": ["Relaxed Na₂Ti₃O₇: space group P2_1/m, 24 atoms in the primitive cell, 11.96 Å³ per atom, 3.49 g/cm³", "Neighbours: Na1 has 7 O at 2.44 to 2.70 Å. Na2 has 9 O (3 at 2.22 to 2.46 and 6 at 2.80 to 2.94 Å). Ti1 and Ti2 have 6 O at 1.76 to 2.18 Å [TiO₆ octahedron, uneven bonds, angles 78 to 105°]. Ti3 has 6 O (1 at 1.72 and 5 at 1.95 to 2.25 Å) [TiO₆ octahedron, uneven bonds, angles 76 to 104°]. O1 has 3 Ti (2 at 1.95 and 1 at 2.04 Å) and 2 Na at 2.70 and 2.83 Å. O2 has 4 Ti (2 at 1.97, 1 at 2.15 and 1 at 2.18 Å). O3 has 4 Ti (2 at 1.94, 1 at 2.18 and 1 at 2.25 Å, the nearest two 153° apart). O4 has 2 Ti at 1.76 and 1.96 Å (171° apart) and 2 Na at 2.46 Å. O5 has 2 Ti at 1.82 and 1.96 Å (108° apart) and 3 Na (1 at 2.44 and 2 at 2.80 Å). O6 has 2 Ti at 1.80 and 2.08 Å (106° apart) and 3 Na (1 at 2.45 and 2 at 2.56 Å). O7 has 1 Ti at 1.72 Å and 5 Na (1 at 2.22, 2 at 2.53 and 2 at 2.91 Å). The shortest Na–Ti distance is 3.01 Å, Ti–Ti 3.05 Å and Na–Na 3.46 Å.", "DFT ends in this structure both from the starting structure and from a learned potential's guess.", "Formation energy: −3.064 eV per atom, from bcc Na (space group Im-3m), ω-Ti (space group P6/mmm, ferrimagnetic in SCAN, unlike the real metal; SCAN puts this form 27 meV per atom lower than hcp Ti) and O₂ molecules.", "Magnetism: no moments survive from a start with parallel spins.", "Band gap (SCAN): 3.59 eV, indirect, from Γ to the zone-boundary point k = (0, 0, 0.5). The least direct gap is 3.60 eV, at Γ. Here k is in the reciprocal axes of the conventional cell."]}, "run_times": {"this_calculation": ["The learned potential PET-MAD, first guess at the structure, which DFT may not use (24 atoms): 17 s on 4 vCPUs (Intel Xeon).", "VASP, SCAN single point, 2 runs (24 atoms, 16 k-points, spin-polarised, light settings): 6.8 to 7.2 min each on 4 vCPUs (AMD EPYC).", "VASP, SCAN single point (24 atoms, 72 k-points): 6.3 min on 16 vCPUs (AMD EPYC).", "The learned potential PET-OMat, finite-difference Hessian to precondition DFT's relaxation, 2 runs (24 atoms): 14 s each on 4 vCPUs (AMD EPYC).", "VASP, SCAN relaxation, 2 runs (24 atoms): 4.8 min (16 k-points, 3 steps) and 11 min (12 k-points, 9 steps) on 16 vCPUs (Intel Xeon).", "VASP, SCAN single point with band energies (24 atoms, 36 k-points, bands at 130 k-points): 15 min on 16 vCPUs (Intel Xeon).", "Together these used 11 vCPU-hours."]}}